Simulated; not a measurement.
{"formula": "ScInSe3", "space_group": "Cmc2_1", "property": "dielectric response", "method": {"name": "r²SCAN perturbation theory for the field, and r²SCAN+rVV10 finite displacements for the vibrations, at 0 K", "program": "dft", "known_error": "In our tests against measurements, in r²SCAN, electronic permittivities over 5, in transition metals' compounds, were typically 16% too high (12 crystals), and static ones under 20 in those compounds were 13% off (10, mostly measured at room temperature)."}, "notes": ["In our tests on crystals that have gaps under 1.5 eV and no Pb or Bi, the electronic permittivity was up to 40% off.", "The indices and the reflectance, at normal incidence, hold well below the gap and above the vibrations, and the polarisability is by Clausius and Mossotti's relation. A single permittivity is a mean over directions, and the single index and the reflectance follow from the mean electronic permittivity. The principal indices are listed lowest first, and the birefringence is their spread.", "Tensors have x along a and y in the plane of a and b, and a Born tensor is that of the atom at its site's listed position, with a row for each direction of the field. An element's sites are numbered in the structure's order.", "The listed frequencies are harmonic, at Γ and transverse, with each degenerate set given once. Stability away from Γ wasn't calculated."], "caution": "Some of these results are doubtful; see the notes after them.", "structure": {"cell": {"a": 3.884, "b": 19.191, "c": 6.852}, "sites": [["Sc", "4a", 0, 0.1662, 0], ["In", "4a", 0, 0.3608, 0.0144], ["Se", "4a", 0, 0.0838, 0.3145], ["Se", "4a", 0, 0.2454, 0.6566], ["Se", "4a", 0, 0.4135, 0.3617]], "relaxed_in": "r²SCAN+rVV10", "starting_structure": "a calculated one from the Alexandria database"}, "values": {"static_permittivity": 18.5, "electronic_permittivity": 8.12, "ionic_permittivity": 10.3, "refractive_index": 2.85, "principal_refractive_indices": [2.472, 2.994, 3.046], "birefringence": 0.574, "reflectance_below_the_gap": 0.231, "electronic_polarisability_Å3_per_formula_unit": 21.4, "static_permittivity_tensor": [[26.9, 0, 0], [0, 8.25, 0], [0, 0, 20.2]], "electronic_permittivity_tensor": [[9.28, 0, 0], [0, 6.11, 0], [0, 0, 8.97]], "born_charges_e": [{"site": "Sc", "mean": 3.56, "tensor": [[4.56, 0, 0], [0, 1.91, 0.05], [0, -0.26, 4.21]]}, {"site": "In", "mean": 3.23, "tensor": [[3.85, 0, 0], [0, 1.99, -0.11], [0, -0.12, 3.84]]}, {"site": "Se1", "mean": -1.99, "tensor": [[-2.31, 0, 0], [0, -0.85, 0.06], [0, 0.36, -2.82]]}, {"site": "Se2", "mean": -2.67, "tensor": [[-3.26, 0, 0], [0, -1.97, 0.32], [0, 0.45, -2.77]]}, {"site": "Se3", "mean": -2.13, "tensor": [[-2.83, 0, 0], [0, -1.09, 0.11], [0, 0.32, -2.46]]}], "infrared_active_frequencies_cm-1": [31, 43, 48, 68, 74, 104, 106, 109, 112, 141, 147, 181, 187, 191, 191, 193, 196, 200, 227, 238, 275, 279], "permittivity_that_each_adds": [0.02, 0.44, 2.25, 0.26, 0.43, 0.45, 0.0, 0.0, 0.92, 0.09, 0.01, 0.0, 1.23, 0.32, 0.05, 1.49, 1.88, 0.01, 0.22, 0.12, 0.17, 0.0], "other_optical_frequencies_cm-1": [10, 69, 106, 188, 194], "highest_polar_longitudinal_frequency_cm-1": 288}, "ground_state": {"method": "r²SCAN+rVV10", "program": "dft", "energy_above_hull_meV_per_atom": 62, "magnetic_order": "none"}, "notes_on_the_results": {"notes": ["Light that passes straight through the layers has indices of 2.994 and 3.046, which differ by 0.051. The least direct gap is only 1.43 eV in r²SCAN+rVV10, whose gaps are usually too narrow, so the electronic permittivity and the figures that grow with it may be too large. In our tests r²SCAN's ε∞ was 7% above measurement in GaAs, but 29% in Cu₂O, whose band edge has d states.", "For a field straight across the layers the static permittivity is 8.25. Of the 10.3 that the ions add to the mean permittivity, 2.25 comes from the vibration at 48 cm⁻¹ (kinetic energy 55% Se and 36% In), 1.88 from that at 196 cm⁻¹ (52% Se, 30% In and 18% Sc) and 1.49 from that at 193 cm⁻¹ (64% Sc and 34% Se). The lowest vibration that adds 0.1 or more is at 43 cm⁻¹ (64% In and 29% Se), and adds 0.44. The polar vibrations' mean frequency, weighted by what each adds and taken over inverse squares, is 80 cm⁻¹.", "The lowest optical vibration's kinetic energy is 60% In and 39% Se, and the highest one's 73% Sc and 21% Se.", "The lowest frequency is too near zero to tell whether the crystal would distort, since for such a vibration a real one under 20 cm⁻¹ can't be told from an imaginary one.", "In this method a strain lowers the structure's energy, so it is mechanically unstable, and these values are for it undistorted.", "The remaining notes are on the crystal's structure and ground state.", "At its size, the gap in r²SCAN+rVV10 is typically 20 to 40% too narrow, by our tests, and can be under half the real one."]}, "run_times": {"this_property": ["r²SCAN+rVV10 finite-difference Γ-point phonons with their ground state (10 atoms, 135 k-points): 1.9 min on 16 vCPUs (AMD EPYC).", "r²SCAN DFPT permittivity and Born charges with their ground state (10 atoms, 135 k-points, further k-points of its own for the field's response): 49 s on 16 vCPUs (Intel Xeon).", "Together these used 44 vCPU-minutes."]}}